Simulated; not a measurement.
{"material": "amorphous Si₈₀Al₂₀ oxynitride with 24% N", "family": "silicate, aluminate and oxynitride glasses", "design": {"Al": 20, "Mg": 0, "Sr": 0, "La": 0, "Y": 0, "Sc": 0, "Ta": 0, "Ti": 0, "nitrogen": 24}, "nominal_atomic_percent": {"Si": 29.67, "Al": 7.42, "O": 47.81, "N": 15.1}, "method": "A learned potential (a NEP fitted to r²SCAN) cooled 16 melts of about 400 atoms from 4072 K at 7 K/ps in LAMMPS. Anions were kept from pairing in the melts, and any percentage of N in the name is of the anions. The densities and neighbours are the potential's, at 300 K, over the 16 that stayed amorphous. The mean coordination counts the anions around a cation, which lie within 2.4 Å of Al and 2.1 Å of Si, or 0.1 Å more for nitrogen. The neighbours are counted in the same way. The rest are means over small cells, which the potential quenched faster. r²SCAN in the DFT code relaxed the atoms without spin, in a cell whose volume the potential had set, and HSE06 was run on the result. A gap lies between a cell's highest filled and lowest empty levels at Γ, so tail and defect states count. The formation energy is from the elements' crystals and O₂ and N₂ molecules, with no correction. The quench is many orders of magnitude faster than any real melt's, and the glass has no hydrogen or pores, so a deposited film may be denser or lighter. This composition may crystallise, unmix or lose nitrogen when it is really melted.", "check_against_measurements": {"summary": "This method's density was compared with 56 measurements on bulk silicate, aluminate and oxynitride glasses, of which 23 were new after the potential's last refit. It was 4% low on average and 11% low at worst, in the only glass with Ta, and a change between two glasses was off by 3.7% (root mean square). Only one glass had Ti, and every one with nitrogen also had Mg, Sr, Sc, Y or La. The number density is the same quantity over the known mean mass, so it has the same errors. No deposited film was compared, and nor was any gap, formation energy or coordination number.", "properties": {"density": {"bar": "met", "least_change_taken_as_resolved": "8%"}, "number density": {"bar": "met", "least_change_taken_as_resolved": "8%"}}}, "density_g_per_cm3": {"mean": 2.577, "standard_error": 0.01}, "atoms_per_nm3": {"mean": 77.22, "standard_error": 0.308}, "mean_coordination": {"mean": 4.023, "standard_error": 0.004}, "formation_energy_ev_per_atom": {"mean": -2.418, "standard_error": 0.004}, "r2scan_gap_ev": {"mean": 4.039, "standard_error": 0.162}, "hse06_gap_ev": {"mean": 5.02, "standard_error": 0.169}, "each_glass_density_g_per_cm3": [2.601, 2.63, 2.546, 2.559, 2.539, 2.65, 2.513, 2.567, 2.6, 2.601, 2.573, 2.566, 2.522, 2.532, 2.612, 2.623], "neighbours": {"Al": {"O": {"number": 3.065, "distance_angstrom": 1.817}, "N": {"number": 1.063, "distance_angstrom": 1.896}}, "Si": {"O": {"number": 2.715, "distance_angstrom": 1.638}, "N": {"number": 1.282, "distance_angstrom": 1.729}}}, "small_cells": {"asked": 6, "relaxed": 6, "with_hse06": 6, "whose_relaxation_ended_early": 0, "with_crystalline_order": 0}, "run_times": ["a learned potential's quench at 7 K/ps in LAMMPS, 4 melts to a run, 4 runs (399 to 402 atoms): 4,137 to 4,660 s each on 4 vCPUs (AMD EPYC).", "a learned potential's quench of 6 small cells in LAMMPS (81 atoms): 230 s on 4 vCPUs (AMD EPYC).", "r²SCAN relaxation, 6 runs (78 to 81 atoms): 17 to 76 s each on 16 vCPUs (AMD EPYC, Intel Xeon).", "r²SCAN single point, 6 runs (78 to 81 atoms): 5 to 13 s each on 16 vCPUs (AMD EPYC, Intel Xeon).", "HSE06 single point, 6 runs (78 to 81 atoms): 11 to 24 s each on 16 vCPUs (AMD EPYC)."]}